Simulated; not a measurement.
{"formula": "Ca2IrZn3", "space_group": "R-3m", "property": "relaxed structure and formation energy", "method": {"name": "r²SCAN", "program": "dft", "known_error": "On alloys and other crystals with few anions or none in our tests, it missed measured formation enthalpies by 0.05 eV per atom and volumes by 1.5% on average. Its competing phases and elements may have used one too. Put on one zero, their energies agreed within 0.13 meV per atom in nine of ten, but about one magnetic run in fifty ended in another state."}, "notes": ["A learned potential took the relaxation's first steps, and DFT finished it. No distortion of lower symmetry was looked for, except any that an order of spins or orbitals brings, so the crystal may be unstable against one.", "The values with spin–orbit coupling rest on a further run, with no atom moved. All the others leave it out.", "The hull is built from a list of measured and predicted phases of these elements, in the same method. Most of those were relaxed by a learned potential and then loosely by DFT, which in a few left the potential's cell as it was.", "In our tests the cohesive energies of 22 transition metals missed by 0.4 eV per atom on average, and a compound carries its elements' errors in proportion.", "The states at the Fermi level are averaged over about 0.1 eV.", "The formation energy is relative to fcc Ca, fcc Ir and hcp Zn."], "structure": {"cell": {"a": 5.397, "c": 13.117}, "sites": [["Ca", "6c", 0, 0, 0.3714], ["Ir", "3a", 0, 0, 0], ["Zn", "9d", 0.5, 0, 0.5]], "relaxed_in": "r²SCAN", "before_relaxation": {"source": "a calculated one, made by putting other elements into a structure from the Materials Project or the Crystallography Open Database and relaxing it with the learned potential PET-OMat", "space_group": "R-3m", "cell": {"a": 5.476, "c": 13.258}, "sites": [["Ca", "6c", 0, 0, 0.3718], ["Ir", "3a", 0, 0, 0], ["Zn", "9d", 0.5, 0, 0.5]]}}, "values": {"formation_energy_eV_per_atom": -0.409, "energy_above_hull_meV_per_atom": 27, "cohesive_energy_eV_per_atom": 3.03, "band_gap_eV": 0.0, "states_at_fermi_level_per_eV_per_atom": 0.58, "unenhanced_sommerfeld_coefficient_mJ_per_K2_per_mol_of_atoms": 1.38, "density_g_per_cm3": 7.05, "volume_Å3_per_atom": 18.38, "magnetic_order": "none", "formation_energy_with_spin_orbit_eV_per_atom": -0.406, "band_gap_with_spin_orbit_eV": 0.0, "states_at_fermi_level_with_spin_orbit_per_eV_per_atom": 0.58, "dimensions_of_bonding": 3, "is_polar": false, "nearest_neighbours_Å": {"Ir–Zn": 2.68, "Ca–Zn": 3.1}, "neighbours": {"Ca": "9 Zn (3 at 3.10 and 6 at 3.18 Å), 3 Ir at 3.16 Å and 4 Ca (3 at 3.27 and 1 at 3.37 Å)", "Ir": "6 Zn at 2.68 Å and 6 Ca at 3.16 Å [icosahedron]", "Zn": "2 Ir at 2.68 Å, 4 Zn at 2.70 Å and 6 Ca (2 at 3.10 and 4 at 3.18 Å) [icosahedron]"}, "lowest_mixture_of_other_formulas": [{"formula": "CaZn2", "space_group": "Imma", "share_of_atoms": 0.4, "formation_energy_eV_per_atom": -0.318, "structure_is_from": "the Materials Project"}, {"formula": "Ca4Ir3Zn3", "space_group": "Cm", "share_of_atoms": 0.333, "formation_energy_eV_per_atom": -0.494, "structure_is_from": "our own calculations"}, {"formula": "CaIrZn2", "space_group": "Pnma", "share_of_atoms": 0.267, "formation_energy_eV_per_atom": -0.457, "structure_is_by_analogy": true}], "energy_above_that_mixture_meV_per_atom": 5}, "notes_on_the_results": {"notes": ["The crystal lies 27 meV per atom above another structure of this formula, one from Alexandria in space group P6_3/mmc. That structure has a formation energy of −0.436 eV per atom and 18.5 Å³ per atom, and is listed with 12 atoms in its primitive cell. On its own mesh of k-points, that structure's gap is zero in r²SCAN.", "No lower state came from starting with parallel or opposed spins."]}, "run_times": {"relaxation_and_ground_state": ["r²SCAN single point, 9 runs: from 7 s (6 atoms, 7×7×7 k-mesh, light settings) to 21 s (12 atoms, 200 k-points, spin-polarised, light settings) on 4 vCPUs (AMD EPYC), summing to 1.8 min.", "r²SCAN single point, 2 runs (12 atoms, spin-polarised, light settings): 14 s (200 k-points) and 14 s (216 k-points) on 16 vCPUs (AMD EPYC).", "r²SCAN relaxation (6 atoms, 7×7×7 k-mesh, 4 steps): 14 s on 4 vCPUs (AMD EPYC).", "r²SCAN relaxation (6 atoms, 9×9×9 k-mesh, 4 steps): 7 s on 16 vCPUs (AMD EPYC).", "r²SCAN single point with band energies (6 atoms, 432 k-points, bands at 189 k-points): 19 s on 4 vCPUs (AMD EPYC).", "r²SCAN single point with density of states (6 atoms, 243 k-points, 1,944-point k-mesh for the density of states): 16 s on 4 vCPUs (AMD EPYC).", "r²SCAN+SOC single point with density of states (6 atoms, 243 k-points, 1,944-point k-mesh for the density of states): 19 s on 16 vCPUs (AMD EPYC).", "Together these used 25 vCPU-minutes."]}}